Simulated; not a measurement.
{"formula": "PbSe", "space_group": "Fm-3m", "property": "the optical frequencies, with the atoms that move in each", "method": {"name": "lattice dynamics at Γ, starting from the crystal as relaxed in vdW-DF3-opt2", "program": "VASP 6.6.1", "run_in": "vdW-DF3-opt2", "as_run": ["VASP calculated the vibrations at Γ from displacements in vdW-DF3-opt2, for the relaxed crystal."], "in_general": "The harmonic frequencies at the zone centre of the primitive cell are calculated in the ground state's own method and magnetic order, for a metal or an insulator. They leave out the longitudinal shift, anharmonicity and the rest of the zone, so they can't show that a crystal is stable. Against 15 or more crystals' measurements, r²SCAN's and HSE06's highest frequency was typically 2 or 3% off, more if soft. Our DFT code gives the force constants, or VASP the forces on displaced atoms, from which our own scripts take them. The scripts impose the crystal's symmetry and the acoustic sum rule, and find the modes."}, "notes": ["VASP calculated the vibrations at Γ from displacements in vdW-DF3-opt2, for the relaxed crystal."], "structure": {"cell": {"a": 6.152}, "sites": [["Pb", "4a", 0, 0, 0], ["Se", "4b", 0.5, 0.5, 0.5]], "relaxed_in": "vdW-DF3-opt2", "starting_structure": "a measured one from the Crystallography Open Database"}, "values": {"lowest_optical_vibration_at_Γ_in_cm⁻¹": 50, "highest_vibration_at_Γ_without_the_longitudinal_shift_in_cm⁻¹": 50}, "notes_on_the_results": {"notes": ["Optical vibrations at Γ in cm⁻¹: 50 (×3). Its kinetic energy is 72% Se and 28% Pb. In a polar crystal these are the transverse frequencies.", "Each element's frequency in cm⁻¹, if one of its atoms moved in every primitive cell, all in step, with the other atoms held, as a root mean square over sites and directions: Pb 26 and Se 43. The root mean square of all the frequencies at Γ, with the three acoustic ones as zero, is 35 cm⁻¹."]}, "run_times": {"this_calculation": ["VASP, vdW-DF3-opt2 forces in one displaced cell for Γ phonons, 4 runs (2 atoms): from 27 s (9×9×9 k-mesh) to 1.7 min (14×14×14 k-mesh) on 16 vCPUs, summing to 4.3 min."]}}